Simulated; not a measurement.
{"formula": "Ca2Si", "space_group": "Pnma", "property": "point defect", "of": {"defect": "N on Si's site"}, "method": {"name": "HSE06 supercell at one k-point, with the atoms held where r²SCAN left them after a search in PBEsol, and corrected for its size", "program": "VASP 6.6.1, with our DFT code for the band gap and the permittivities, our DFT code for the step to the valence-band top, and pydefect 0.10.1 for the correction", "known_error": "Twenty donors' levels were 0.13 eV from measured ones on average, but the eight deeper than 0.1 eV were 0.3 off and the worst 1.2. Any check of this hybrid's levels against measurement, here or in the notes, used r²SCAN's step from the supercell's highest filled level to the valence-band top. None was repeated with the hybrid's own step, which is used here. That step is calculated in our DFT code, and is taken to be the same in VASP."}, "notes": ["Charges from +1 to −3 were calculated, in a supercell of 48 atoms whose images lie 11.8 Å apart. There, at one mean-value k-point, away from Γ, VASP relaxed 19 defect structures with PBEsol, and then, with r²SCAN, the best at each charge that the defect held. A relaxation stops, often at its first step in the second functional, once it is predicted to gain under 4 meV more in the first or 8 meV in the second, and that gain is counted. One that runs out of steps may have up to 50 meV left. The size correction (after Kumagai and Oba) uses a static permittivity of 23 to 27 by axis, from our DFT code's perturbation theory with r²SCAN. That functional gives this crystal a direct gap of only 0.54 eV, so the permittivity is a rough one, from a coarse k-mesh that avoids the points of high symmetry.", "Only the nearest neighbours are listed, so longer bonds may be left out."], "values": {"host_band_gap_eV": 0.71, "stable_charges": [1, 0], "transition_levels": [{"charges": "+1/0", "above_valence_band_eV": 0.17, "below_conduction_band_eV": 0.53}]}, "structure": {"cell": {"a": 7.619, "b": 4.815, "c": 9.007}, "sites": [["Ca", "4c", 0.0194, 0.25, 0.1776], ["Ca", "4c", 0.1537, 0.25, 0.5751], ["Si", "4c", 0.2534, 0.25, 0.8958]], "relaxed_in": "r²SCAN", "starting_structure": "a calculated one from the Materials Project"}, "ground_state": {"method": "r²SCAN", "program": "our DFT code", "energy_above_hull_meV_per_atom": 0, "magnetic_order": "none"}, "notes_on_the_results": {"notes": ["VASP then ran HSE06 on two of the defect's structures and on the perfect cell, with the atoms held. Those are the states that were stable in r²SCAN or might become so, and the hybrid hasn't tested any other charge. The valence-band top is the perfect cell's highest level, moved by HSE06's own step from its k-point to the true top, and the gap of 0.7 eV is HSE06's by our DFT code. The step from the perfect cell's highest filled level to the valence-band top is 0.17 eV, by two HSE06 runs in our DFT code on r²SCAN's structures: the perfect supercell at its one k-point, and the crystal's own cell on a k-mesh. Having only one k-point shifts that level, usually downwards through the exact exchange, and counting the step from it cancels that error.", "As the Fermi level rises through the gap, the defect's charge goes from +1 to 0. (+1/0) lies 0.17 eV above the valence-band top and 0.53 eV below the conduction-band bottom. No negative state was found to be stable in the gap.", "At a charge of +1, it has 5 Ca at 2.43 to 2.74 Å, where Si had 9 Ca at 2.98 to 3.56 Å (of which 4 Ca are now 3.92 to 4.15 Å away), and lies 0.6 Å off the site, and one Ca atom has moved 0.9 Å towards the defect's site. At a charge of 0, with one unpaired electron and 39% of the atoms' spin on one N and one Ca, it has 5 Ca at 2.29 to 2.35 Å, where Si had 9 Ca at 2.98 to 3.56 Å (of which 5 Ca are now 4.67 to 4.84 Å away), and lies 1.9 Å off the site.", "The remaining notes are on the crystal's structure and ground state.", "At its size, the gap in r²SCAN is typically 20 to 40% too narrow, by our tests, and can be under half the real one."]}, "run_times": {"this_property": ["Our DFT code, r²SCAN single point (12 atoms, 45 k-points): 7 s on 4 vCPUs (AMD EPYC).", "Our DFT code, HSE06 single point with band energies (12 atoms, 54 k-points, bands at 2 k-points): 88 s on 16 vCPUs (AMD EPYC).", "Our DFT code, r²SCAN single point with band energies (12 atoms, 72 k-points, bands at 4 k-points): 14 s on 4 vCPUs (AMD EPYC).", "Our DFT code, r²SCAN DFPT permittivity and Born charges with their ground state (12 atoms, 45 k-points): 2.3 min on 16 vCPUs (AMD EPYC).", "Our DFT code, r²SCAN DFPT Γ-point phonons with their ground state (12 atoms, 45 k-points): 6.8 min on 16 vCPUs (AMD EPYC).", "pydefect, finite-size charge corrections, 22 runs: 2 to 3 s each on 4 vCPUs, summing to 57 s.", "Our DFT code, HSE06 single point of the perfect supercell for the step to the valence-band top (48 atoms, 1 k-point): 22 s on 16 vCPUs (Intel Xeon).", "Our DFT code, HSE06 single point with band edges for the step to the valence-band top (12 atoms, 60 k-points): 24 s on 16 vCPUs (Intel Xeon).", "Its runs, timed or not, include those on the perfect crystal, and the semilocal search for the defect's structures."]}}